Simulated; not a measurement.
{"formula": "Ba3(BO3)As", "space_group": "P6_3/mmc", "property": "point defect", "of": {"defect": "Si on B's site"}, "method": {"name": "HSE06 supercell at one k-point, with the atoms held where r²SCAN left them after a search in PBEsol, and corrected for its size", "program": "VASP 6.6.1, with our DFT code for the band gap and the permittivities, and pydefect 0.10.1 for the correction", "known_error": "Twenty donors' levels were 0.13 eV from measured ones on average, but the eight deeper than 0.1 eV were 0.3 off and the worst 1.2; it binds localised holes less deeply than our study in r²SCAN, by up to 2 eV in the widest gaps."}, "notes": ["Charges from +1 to −1 were calculated, in a supercell of 48 atoms whose images lie 9.6 Å apart. There, at one mean-value k-point, away from Γ, VASP relaxed eight defect structures with PBEsol, and then, with r²SCAN, the best at each charge that the defect held. A relaxation stops, often at its first step in the second functional, once it is predicted to gain under 4 meV more in the first or 8 meV in the second, and that gain is counted. One that runs out of steps may have up to 50 meV left. The size correction (after Kumagai and Oba) uses a static permittivity of 13.6 to 15.2 by axis.", "Only the nearest neighbours are listed, so longer bonds may be left out.", "The remaining notes are on the crystal's structure and ground state.", "The gap in r²SCAN is typically 20 to 30% too narrow, by our tests."], "caution": "Some of these results are doubtful; see the notes after them.", "structure": {"cell": {"a": 5.534, "c": 13.914}, "sites": [["Ba", "2b", 0, 0, 0.25], ["Ba", "4f", "1/3", "2/3", 0.6021], ["B", "2c", "1/3", "2/3", 0.25], ["As", "2a", 0, 0, 0], ["O", "6h", 0.4782, 0.9564, 0.25]], "relaxed_in": "r²SCAN", "starting_structure": "a measured one from the Crystallography Open Database"}, "values": {"host_band_gap_eV": 2.29, "stable_charges": [1, 0, -1], "transition_levels": [{"charges": "+1/0", "above_valence_band_eV": 0.64, "below_conduction_band_eV": 1.65}, {"charges": "0/-1", "above_valence_band_eV": 1.11, "below_conduction_band_eV": 1.19}]}, "ground_state": {"method": "r²SCAN", "program": "our DFT code", "energy_above_hull_meV_per_atom": 0, "magnetic_order": "none"}, "notes_on_the_results": {"notes": ["VASP then ran HSE06 on four of the defect's structures and on the perfect cell, with the atoms held. Those are the states that were stable in r²SCAN or might become so, and the hybrid hasn't tested any other charge. The valence-band top is the perfect cell's highest level, moved by r²SCAN's step from its k-point to the true top, and the gap of 2.3 eV is HSE06's by our DFT code.", "As the Fermi level rises through the gap, the defect's charge goes from +1 to 0, then −1. (+1/0) lies 0.64 eV above the valence-band top and 1.65 eV below the conduction-band bottom. (0/−1) lies 1.11 eV above the valence-band top and 1.19 eV below the conduction-band bottom.", "Counting from the valence-band top, the study from r²SCAN's energies, in the same gap, has (+1/0) unsettled at 0.51 eV; (0/−1) at 1.17 eV. That study's energy at a charge of 0 isn't plain r²SCAN's, whose self-interaction tends to spread a carrier. The trapped hole's energy is taken from its orbital, as calculated in the same structure without that carrier.", "At a charge of +1, it has 3 O at 1.56 Å, where B had 3 O at 1.39 Å. At a charge of 0, with one unpaired electron and 38% of the atoms' spin on one Si, it has 3 O at 1.61 Å, where B had 3 O at 1.39 Å, and lies 0.5 Å off the site. At a charge of −1, it has 3 O at 1.67 Å, where B had 3 O at 1.39 Å, and lies 0.7 Å off the site.", "With self-interaction taken out, the study in r²SCAN traps a hole 1.17 eV from the valence-band top, at a charge of 0. Methods can differ by half an eV or more on such a carrier, even on one structure."]}, "run_times": {"this_property": ["Our DFT code, r²SCAN single point (16 atoms, 32 k-points): 8 s on 4 vCPUs (AMD EPYC).", "Our DFT code, HSE06 single point with band energies (16 atoms, 32 k-points, bands at 1 k-point): 52 s on 16 vCPUs (AMD EPYC).", "Our DFT code, r²SCAN single point with band energies (16 atoms, 81 k-points, bands at 4 k-points): 14 s on 4 vCPUs (AMD EPYC).", "Our DFT code, r²SCAN DFPT Γ-point phonons, permittivity and Born charges with their ground state (16 atoms, 50 k-points, further k-points of its own for the field's response): 59 s on 16 vCPUs (AMD EPYC).", "pydefect, finite-size charge corrections, 16 runs: 2 to 3 s each on 4 vCPUs, summing to 38 s.", "Its runs, timed or not, include those on the perfect crystal, and the semilocal search for the defect's structures."]}}